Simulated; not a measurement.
{"formula": "Sc2GeO5", "space_group": "C2/c", "property": "Raman spectrum", "method": {"name": "harmonic modes at Γ, from force constants, Born charges and Raman tensors by perturbation theory in r²SCAN, with Placzek's formula for a powder's areas at 532 nm and 300 K, off resonance", "program": "The DFT code, with our own scripts for the modes, their symmetries and their areas", "known_error": "In our tests on 40 insulators, half of 110 measured Raman lines were met within 1.4%, and nine in ten within 7%; the line of largest area was the one that is measured strongest in 8 of 10 crystals (whose spectra we took from memory), and no efficiency was set against a measured one."}, "notes": ["Strongest means of largest area. Widths aren't calculated, and a narrow line may stand taller.", "Only a few kinds of bond are examined in naming a mode's motion, so it may also stretch others.", "Wavevectors q are in the reciprocal axes of the conventional cell.", "The remaining notes are on the crystal's structure and ground state.", "A crystal with this formula and space group has been made, but this one began from another, predicted structure, and needn't have the same arrangement of atoms.", "The gap in r²SCAN is typically 20 to 30% too narrow, by our tests."], "caution": "Some of these results are doubtful; see the notes after them.", "values": {"lines_allowed_by_symmetry": 48, "strongest_line_cm-1": 853, "strongest_line_percent_of_area": 12, "strongest_line_efficiency_1e-9_per_cm_per_sr": 61, "total_efficiency_1e-9_per_cm_per_sr": 520, "lines": [{"frequency_cm-1": 88, "symmetry": "Bg", "area_percent_of_strongest": 17, "kinetic_energy_and_motion": "Sc 49%, O 34%, Ge 17%"}, {"frequency_cm-1": 102, "symmetry": "Ag", "area_percent_of_strongest": 36, "kinetic_energy_and_motion": "Sc 52%, O 29%, Ge 19%"}, {"frequency_cm-1": 117, "symmetry": "Bg", "area_percent_of_strongest": "<1", "kinetic_energy_and_motion": "O 62%, Ge 28%"}, {"frequency_cm-1": 135, "symmetry": "Ag", "area_percent_of_strongest": 25, "kinetic_energy_and_motion": "O 47%, Ge 39%; shifts GeO₄ groups"}, {"frequency_cm-1": 153, "symmetry": "Bg", "area_percent_of_strongest": 4, "kinetic_energy_and_motion": "Sc 39%, Ge 35%, O 26%"}, {"frequency_cm-1": 156, "symmetry": "Ag", "area_percent_of_strongest": 49, "kinetic_energy_and_motion": "Sc 55%, O 36%"}, {"frequency_cm-1": 167, "symmetry": "Ag", "area_percent_of_strongest": 7, "kinetic_energy_and_motion": "O 44%, Sc 37%, Ge 19%"}, {"frequency_cm-1": 174, "symmetry": "Bg", "area_percent_of_strongest": 3, "kinetic_energy_and_motion": "O 57%, Sc 30%"}, {"frequency_cm-1": 179, "symmetry": "Bg", "area_percent_of_strongest": 2, "kinetic_energy_and_motion": "O 40%, Sc 39%, Ge 22%"}, {"frequency_cm-1": 184, "symmetry": "Ag", "area_percent_of_strongest": 5, "kinetic_energy_and_motion": "Ge 52%, O 30%, Sc 18%; shifts GeO₄ groups"}, {"frequency_cm-1": 208, "symmetry": "Bg", "area_percent_of_strongest": 5, "kinetic_energy_and_motion": "O 55%, Sc 31%"}, {"frequency_cm-1": 213, "symmetry": "Bg", "area_percent_of_strongest": 12, "kinetic_energy_and_motion": "Sc 49%, O 46%"}, {"frequency_cm-1": 218, "symmetry": "Ag", "area_percent_of_strongest": 41, "kinetic_energy_and_motion": "O 67%, Sc 30%"}, {"frequency_cm-1": 222, "symmetry": "Ag", "area_percent_of_strongest": 9, "kinetic_energy_and_motion": "O 48%, Ge 29%, Sc 23%"}, {"frequency_cm-1": 225, "symmetry": "Bg", "area_percent_of_strongest": 1, "kinetic_energy_and_motion": "Sc 52%, O 30%, Ge 18%"}, {"frequency_cm-1": 230, "symmetry": "Ag", "area_percent_of_strongest": 4, "kinetic_energy_and_motion": "Sc 52%, O 46%"}, {"frequency_cm-1": 259, "symmetry": "Bg", "area_percent_of_strongest": 2, "kinetic_energy_and_motion": "O 49%, Ge 32%, Sc 19%"}, {"frequency_cm-1": 270, "symmetry": "Ag", "area_percent_of_strongest": 25, "kinetic_energy_and_motion": "O 71%, Sc 28%"}, {"frequency_cm-1": 278, "symmetry": "Bg", "area_percent_of_strongest": 4, "kinetic_energy_and_motion": "O 51%, Sc 43%"}, {"frequency_cm-1": 293, "symmetry": "Ag", "area_percent_of_strongest": 14, "kinetic_energy_and_motion": "O 58%, Sc 37%"}, {"frequency_cm-1": 312, "symmetry": "Bg", "area_percent_of_strongest": 6, "kinetic_energy_and_motion": "O 50%, Sc 45%"}, {"frequency_cm-1": 325, "symmetry": "Bg", "area_percent_of_strongest": 8, "kinetic_energy_and_motion": "O 79%; stretches Sc–O"}, {"frequency_cm-1": 329, "symmetry": "Ag", "area_percent_of_strongest": 19, "kinetic_energy_and_motion": "O 46%, Sc 29%, Ge 24%"}, {"frequency_cm-1": 338, "symmetry": "Bg", "area_percent_of_strongest": 4, "kinetic_energy_and_motion": "O 73%, Sc 20%; stretches Sc–O"}, {"frequency_cm-1": 343, "symmetry": "Ag", "area_percent_of_strongest": 36, "kinetic_energy_and_motion": "O 49%, Sc 44%"}, {"frequency_cm-1": 351, "symmetry": "Ag", "area_percent_of_strongest": 7, "kinetic_energy_and_motion": "Sc 47%, O 36%, Ge 16%"}, {"frequency_cm-1": 372, "symmetry": "Bg", "area_percent_of_strongest": 49, "kinetic_energy_and_motion": "Sc 52%, O 38%; stretches Sc–O"}, {"frequency_cm-1": 385, "symmetry": "Ag", "area_percent_of_strongest": 29, "kinetic_energy_and_motion": "O 79%; stretches Sc–O"}, {"frequency_cm-1": 401, "symmetry": "Ag", "area_percent_of_strongest": 49, "kinetic_energy_and_motion": "O 53%, Sc 44%; stretches Sc–O"}, {"frequency_cm-1": 412, "symmetry": "Bg", "area_percent_of_strongest": 13, "kinetic_energy_and_motion": "O 51%, Sc 40%; stretches Sc–O"}, {"frequency_cm-1": 418, "symmetry": "Ag", "area_percent_of_strongest": 55, "kinetic_energy_and_motion": "O 84%, Sc 16%; stretches Sc–O"}, {"frequency_cm-1": 436, "symmetry": "Bg", "area_percent_of_strongest": 11, "kinetic_energy_and_motion": "O 84%; bends GeO₄ groups"}, {"frequency_cm-1": 442, "symmetry": "Bg", "area_percent_of_strongest": 8, "kinetic_energy_and_motion": "O 72%, Sc 20%; stretches Sc–O"}, {"frequency_cm-1": 464, "symmetry": "Ag", "area_percent_of_strongest": 24, "kinetic_energy_and_motion": "O 76%, Sc 17%; bends GeO₄ groups"}, {"frequency_cm-1": 473, "symmetry": "Bg", "area_percent_of_strongest": 11, "kinetic_energy_and_motion": "O 71%, Sc 21%; bends GeO₄ groups"}, {"frequency_cm-1": 473, "symmetry": "Ag", "area_percent_of_strongest": 24, "kinetic_energy_and_motion": "O 73%, Sc 17%; bends GeO₄ groups"}, {"frequency_cm-1": 492, "symmetry": "Ag", "area_percent_of_strongest": 10, "kinetic_energy_and_motion": "O 73%, Sc 19%; bends GeO₄ groups"}, {"frequency_cm-1": 525, "symmetry": "Bg", "area_percent_of_strongest": 4, "kinetic_energy_and_motion": "O 84%; bends GeO₄ groups"}, {"frequency_cm-1": 615, "symmetry": "Bg", "area_percent_of_strongest": 12, "kinetic_energy_and_motion": "O 89%; stretches Sc–O"}, {"frequency_cm-1": 652, "symmetry": "Ag", "area_percent_of_strongest": 16, "kinetic_energy_and_motion": "O 93%; stretches Sc–O"}, {"frequency_cm-1": 773, "symmetry": "Ag", "area_percent_of_strongest": 14, "kinetic_energy_and_motion": "O 88%; stretches Ge–O antisymmetrically"}, {"frequency_cm-1": 775, "symmetry": "Bg", "area_percent_of_strongest": 4, "kinetic_energy_and_motion": "O 89%; stretches Ge–O antisymmetrically"}, {"frequency_cm-1": 782, "symmetry": "Ag", "area_percent_of_strongest": 53, "kinetic_energy_and_motion": "O 88%; stretches Ge–O antisymmetrically"}, {"frequency_cm-1": 822, "symmetry": "Bg", "area_percent_of_strongest": "<1", "kinetic_energy_and_motion": "O 91%; stretches Ge–O"}, {"frequency_cm-1": 832, "symmetry": "Ag", "area_percent_of_strongest": 21, "kinetic_energy_and_motion": "O 89%; stretches Ge–O antisymmetrically"}, {"frequency_cm-1": 849, "symmetry": "Bg", "area_percent_of_strongest": 3, "kinetic_energy_and_motion": "O 86%; stretches Ge–O antisymmetrically"}, {"frequency_cm-1": 853, "symmetry": "Ag", "area_percent_of_strongest": 100, "kinetic_energy_and_motion": "O 97%; stretches Ge–O"}, {"frequency_cm-1": 855, "symmetry": "Bg", "area_percent_of_strongest": 2, "kinetic_energy_and_motion": "O 94%; stretches Ge–O"}], "optical_modes_by_where_symmetry_allows_them": {"Raman": "24Ag + 24Bg", "infrared": "23Au + 22Bu"}, "mean_electronic_permittivity": 3.77}, "structure": {"cell": {"a": 13.959, "b": 6.533, "c": 10.139, "beta": 120.41}, "sites": [["Sc", "8f", 0.0476, 0.2521, -0.0041], ["Sc", "8f", 0.1384, 0.3808, 0.3477], ["Ge", "8f", 0.1824, 0.1022, 0.8117], ["O", "8f", 0.0108, 0.4025, 0.3894], ["O", "8f", 0.0748, 0.0344, 0.6302], ["O", "8f", 0.131, 0.3058, 0.8701], ["O", "8f", 0.1981, 0.3346, 0.1933], ["O", "8f", 0.2028, 0.0902, 0.4412]], "relaxed_in": "r²SCAN", "starting_structure": "a calculated one from the Alexandria database"}, "ground_state": {"method": "r²SCAN", "program": "dft", "energy_above_hull_meV_per_atom": 44, "magnetic_order": "none"}, "notes_on_the_results": {"notes": ["In the vibration at 853 cm⁻¹, with the largest move of an atom taken as 0.1 Å, the first-order changes of length include +0.02 to +0.11 Å for Ge–O (1.73 to 1.75 Å long) and −0.06 to +0.02 Å for Sc–O (1.99 to 2.25 Å long, and changing most at 2.17).", "For the three strongest lines, the sites with at least 15% of the kinetic energy are: O5 (60%) and O3 (18%) in the Ag line at 853 cm⁻¹; O4 (49%) in the Ag line at 418 cm⁻¹; O4 (48%) and O3 (21%) in the Ag line at 782 cm⁻¹. An element's sites are numbered in the structure's order.", "Its harmonic spectrum, by frozen waves, has a mode of 18i cm⁻¹ at q = (1/2, 1/2, 0), so the crystal may distort at 0 K, and all of this is for the undistorted structure.", "The remaining notes are on the crystal's structure and ground state.", "The crystal lies 44 meV per atom above another structure of this formula, one from the Materials Project in space group C2/c too but with its atoms arranged differently."]}, "run_times": {"this_property": ["r²SCAN DFPT Γ-point phonons, permittivity and Born charges with their ground state (32 atoms, 30 k-points, further k-points of its own for the field's response): 70 s on 16 vCPUs (AMD EPYC).", "r²SCAN DFPT Raman tensors and χ⁽²⁾ with their ground state (32 atoms, 18 k-points, further k-points of its own for the field's response): 2.2 min on 16 vCPUs (Intel Xeon).", "Together these used 53 vCPU-minutes."]}}